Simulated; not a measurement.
{"formula": "BaCu3", "space_group": "P6_3/mmc", "property": "orbital make-up of the electronic states", "method": {"name": "r²SCAN, with Löwdin's projections of the states", "program": "our DFT code", "known_error": "In our tests on 61 crystals, our DFT code and VASP agreed within 0.05 eV on a centre and 1 point on a share nine times in ten, but another choice of orbitals often changes a share by 10 to 60% of itself, and typically moves a centre by 0.1 eV, or by 0.3 for an early metal's d and 0.7 for a metal's p."}, "notes": ["Our DFT code projects the states on free atoms' orbitals, made orthogonal by Löwdin's method, and our own script averages over energy, so counts and shares are approximate.", "A shell's centre is the mean energy of the middle 80% of its filled states, over all its element's atoms, and its marks are the means around their 10% and 90% points. Its count includes its share of the bonds, so a formally empty shell has one too.", "Energies are from the Fermi level, and states are counted down to −12 eV, or −17 for Ba 5p. A shell may have gaps between its marks, so its centre is a mean and needn't be a level. Weight in a distant band can pull a mark far out, and the centre too.", "Densities of states are of both spins, and are converged to about 5%, except beside narrow peaks and in dips. Those at the Fermi level are averaged over about 0.1 eV, so beside a steep edge they take in its tail.", "The rest of the states lies in shells that aren't named, such as most elements' outer s, or in no orbital, as between the atoms. Most metals' empty p shells aren't projected on, so their neighbours' counts and shares take in part of that weight.", "The empty d shell of Ba is projected on for the shares, and not for the counts.", "The d shell of Ba is wide enough to take in part of the neighbours' states, so its weight at the Fermi level can be too high.", "These states are calculated without spin–orbit coupling, which would split Ba 5p."], "structure": {"cell": {"a": 4.237, "c": 10.966}, "sites": [["Ba", "2c", "1/3", "2/3", 0.25], ["Cu", "2a", 0, 0, 0], ["Cu", "4f", "1/3", "2/3", 0.5296]], "relaxed_in": "r²SCAN", "starting_structure": "a calculated one from the Alexandria database"}, "values": {"filled_shells": {"Ba 5p": {"electrons_per_atom": 6.0, "centre_eV": -14.07, "lower_mark_eV": -14.3, "upper_mark_eV": -13.9}, "Cu 3d": {"electrons_per_atom": 9.8, "centre_eV": -2.9, "lower_mark_eV": -4.0, "upper_mark_eV": -2.0}}, "states_at_the_fermi_level_per_eV_per_atom": 0.46, "mean_states_per_eV_per_atom_in_ranges_from_the_fermi_level": {"−1.5 to 0 eV": 0.42, "−0.3 to 0 eV": 0.49, "0 to 0.3 eV": 0.34, "0 to 1.5 eV": 0.65}, "shares_at_the_fermi_level_percent": {"Ba 5d": 44, "Cu 3d": 18, "the rest": 39}, "states_at_the_fermi_level_per_eV_per_atom_of_its_element": {"Ba 5d": 0.8, "Cu 3d": 0.11}}, "ground_state": {"method": "r²SCAN", "program": "our DFT code", "energy_above_hull_meV_per_atom": 0, "magnetic_order": "none"}, "notes_on_the_results": {"notes": ["Within 1.5 eV of the Fermi level the density of states, per eV and atom and averaged over about 0.1 eV, is highest (0.92) at +1.15 eV. Within 1.5 eV of the Fermi level it is lowest (0.32) at +0.25 eV."]}, "run_times": {"this_property": ["Our DFT code, r²SCAN single point with density of states, 2 runs (8 atoms, 400 k-points, 1,944-point k-mesh for the density of states): 35 to 65 s each on 4 vCPUs.", "Of these, the runs added for the analysis of the shells (methods run: r²SCAN) used 4.3 vCPU-minutes.", "Of these, the runs added for the analysis of the Fermi level (methods run: r²SCAN) used 2.3 vCPU-minutes.", "A calculation may also rest on runs that weren't added for it."]}}